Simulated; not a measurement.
{"formula": "Ni(NO3)3", "space_group": "Ima2", "property": "electric field gradients and quadrupole couplings", "method": {"name": "r²SCAN+U (U = 2.4 eV on Ni)", "program": "our DFT code", "known_error": "In our tests on 74 crystals, none a known magnet or with a U, 83 quadrupole couplings lay typically 10% from the measured ones, but small ones can be far off, and in four salts with nearly degenerate d orbitals Fe's Mössbauer splittings were mostly 1.6 to 3 times too large."}, "notes": ["The gradients are for atoms at rest. Vzz is the tensor's principal value of largest size. A coupling is the size of eQVzz/h, for the isotope's tabulated quadrupole moment Q (Stone, IAEA, INDC(NDS)-0833, 2021). A site's number counts its element's sites in the structure's order.", "The gradient at Ni is less sure than the known error says. In our repeats of gradients over 0.3 × 10²¹ V/m² that passed our other checks, our DFT code's and VASP's sizes differed by over a quarter at 17 of 48 sites of Ni and 12 of 44 of Ir, against 4% of all others.", "At Ni, O1, O2, O3, O4 and O5, a coarser mesh of k-points may change the gradient by up to a quarter, or by 0.04 × 10²¹ V/m² where it is small.", "The gradients are those of the magnetic state, whose order, uneven filling of the orbitals or slight distortion can give a site a gradient or an asymmetry that the structure's symmetry forbids. Where it makes a site's atoms differ, the largest is given. An NQR line leaves out the hyperfine field of that order, which would split it.", "The remaining notes are on the crystal's structure and ground state.", "r²SCAN+U can choose the wrong magnetic order, or give one to a crystal that really has none."], "caution": "Some of these results are doubtful; see the notes after them.", "structure": {"cell": {"a": 11.747, "b": 8.186, "c": 8.562}, "sites": [["Ni", "4a", 0, 0, 0], ["N", "4b", 0.25, 0.0018, 0.0025], ["N", "8c", 0.0023, 0.7234, 0.2304], ["O", "4b", 0.25, 0.6445, 0.515], ["O", "8c", 0.0449, 0.6445, 0.6807], ["O", "8c", 0.0471, 0.6792, 0.3593], ["O", "8c", 0.0711, 0.1472, 0.6645], ["O", "8c", 0.1598, 0.0878, 0.9957]], "relaxed_in": "r²SCAN+U (U = 2.4 eV on Ni)", "starting_structure": "a calculated one from the Alexandria database"}, "values": {"sites": {"Ni": {"Vzz_1e21_V_per_m2": -0.38, "asymmetry": 0.66, "isotope": "61Ni", "quadrupole_coupling_size_MHz": 1.49, "highest_NQR_line_MHz": 0.799}, "N1": {"Vzz_1e21_V_per_m2": 1.02, "asymmetry": 0.92, "Vzz_axis": "along a", "isotope": "14N", "quadrupole_coupling_size_MHz": 0.506, "highest_NQR_line_MHz": 0.496}, "N2": {"Vzz_1e21_V_per_m2": 1.03, "asymmetry": 0.99, "isotope": "14N", "quadrupole_coupling_size_MHz": 0.508, "highest_NQR_line_MHz": 0.507}, "O1": {"Vzz_1e21_V_per_m2": -19.6, "asymmetry": 0.86, "isotope": "17O", "quadrupole_coupling_size_MHz": 12.1, "highest_NQR_line_MHz": 3.28}, "O2": {"Vzz_1e21_V_per_m2": 20.8, "asymmetry": 0.22, "isotope": "17O", "quadrupole_coupling_size_MHz": 12.9, "highest_NQR_line_MHz": 3.83}, "O3": {"Vzz_1e21_V_per_m2": 20.7, "asymmetry": 0.12, "isotope": "17O", "quadrupole_coupling_size_MHz": 12.8, "highest_NQR_line_MHz": 3.84}, "O4": {"Vzz_1e21_V_per_m2": -20.0, "asymmetry": 0.87, "isotope": "17O", "quadrupole_coupling_size_MHz": 12.3, "highest_NQR_line_MHz": 3.33}, "O5": {"Vzz_1e21_V_per_m2": 20.7, "asymmetry": 0.13, "isotope": "17O", "quadrupole_coupling_size_MHz": 12.8, "highest_NQR_line_MHz": 3.83}}}, "ground_state": {"method": "r²SCAN+U", "program": "our DFT code", "energy_above_hull_meV_per_atom": 51, "magnetic_order": "ferromagnetic"}, "notes_on_the_results": {"notes": ["By Löwdin's projections, N1's p orbital along the axis of Vzz holds 0.99 electrons, and the two across it 1.06 each on average; N2's p orbital along the axis of Vzz holds 0.98 electrons, and the two across it 1.06 each on average. These counts move charge from anions to cations, so they compare only between sites with like neighbours, and to about 0.03 electron. In our tests an imbalance of under 0.2 electron followed the gradient poorly.", "Where the asymmetry is near 1, Vzz's sign and axis say little.", "The remaining notes are on the crystal's structure and ground state.", "The crystal's relaxation began in space group Cc with 26 atoms in the primitive cell, and ended within 0.03 Å of the higher symmetry of space group Ima2.", "The electrons with a U may settle in several states, and this is the lowest that a search found in this cell.", "The crystal comes out as a metal with its U, which suits insulators: a U favours moments, and an order of charges or orbitals that would open a gap can be missed."]}, "run_times": {"this_property": ["Our DFT code, r²SCAN+U single point with electric field gradients, 2 runs (26 atoms, spin-polarised): 86 s (5×5×5 k-mesh) and 2.2 min (240 k-points) on 16 vCPUs (AMD EPYC).", "Our DFT code, r²SCAN+U single point (26 atoms, 6×6×6 k-mesh, spin-polarised): 4.8 min on 16 vCPUs (AMD EPYC).", "Together these used 2.2 vCPU-hours."]}}